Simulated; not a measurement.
{"formula": "Li2AgZnF8", "space_group": "Cmmm", "property": "optical response and colour of a metal", "method": {"name": "r²SCAN", "program": "dft", "known_error": "In our tests on 21 metals, its reflectance near 633 nm missed the measured one by 4 percentage points in the median, but by 19 to 28 in copper, TiN and AuAl₂, and in an earlier test by 38 in VN."}, "notes": ["The spectrum is that of independent particles, without local fields or spin–orbit coupling. The free electrons' damping isn't calculated, but taken as 0.1 eV. The transitions between bands are smeared by 0.1 eV, and their lifetimes, which would smooth peaks and dips, are left out.", "A reflectance is a flat surface's at normal incidence, and the colour is that of its mirror reflection in daylight. They and ε are means over polarisations. The film is free-standing and has that mean ε, and the sunlight is AM1.5G. The sphere is far smaller than the wavelength, and a value for a range is a mean over photon energy. The dip is the lowest clear local minimum from 390 to 750 nm, and its place is only rough.", "The lowest plasmon is taken as the first energy at which ε₁ rises through zero with an ε₂ under 2, or under 5 if that zero is sharp. The strongest peak of energy loss can lie far higher.", "The remaining notes are on the crystal's structure and ground state.", "Without a U, r²SCAN can turn an insulating oxide or halide with moments into a metal.", "r²SCAN can give a metal moments that are too large, or that the real one lacks, and can choose the wrong order."], "caution": "Some of these results are doubtful; see the notes after them.", "values": {"unscreened_plasma_energy_of_free_electrons_eV": 1.49, "least_unscreened_plasma_energy_over_polarisations_eV": 0.13, "polarisation_of_plasmon_and_onset": "along a", "lowest_plasmon_eV": 1.3, "interband_onset_eV": 0.61, "width_of_clear_window_above_plasmon_eV": 1.35, "reflectance_percent": {"450 nm": 11, "550 nm": 15, "633 nm": 16, "650 nm": 16}, "permittivity_at_633_nm": {"ε1": 2.9, "ε2": 3.1}, "dip_in_reflectance": {"wavelength_nm": 480, "reflectance_percent": 10}, "interband_ε2": {"0.5 eV": 0.14, "0.75 eV": 2.3, "1 eV": 1.6, "1.25 eV": 0.58, "1.5 eV": 1.1, "2 eV": 2.9, "3 eV": 2.3, "5 eV": 0.98}, "colour_CIELAB": {"L*": 44, "a*": 3, "b*": 7, "C*": 7}, "sunlight_absorbed_by_an_opaque_piece_percent": 80, "daylight_through_a_10_nm_film_percent": 77, "width_of_hyperbolic_range_eV": 0.96, "absorption_of_a_small_sphere_in_water_um2_per_um3": {"400 to 700 nm": 11, "700 to 1350 nm": 8.5}, "mean_interband_ε2_from_800_to_2500_nm": 1.2}, "structure": {"cell": {"a": 6.315, "b": 6.639, "c": 6.375}, "sites": [["Li", "4k", 0, 0, 0.2721], ["Ag", "2b", 0.5, 0, 0], ["Zn", "2c", 0.5, 0, 0.5], ["F", "4g", 0.1938, 0, 0], ["F", "4h", 0.2014, 0, 0.5], ["F", "8n", 0, 0.3031, 0.2477]], "relaxed_in": "r²SCAN", "starting_structure": "a calculated one from the Alexandria database"}, "ground_state": {"method": "r²SCAN", "program": "dft", "energy_above_hull_meV_per_atom": 28, "magnetic_order": "ferromagnetic", "kind_of_order_is_decided_in_this_method": false}, "notes_on_the_results": {"notes": ["The free electrons' plasma energy is 1.49 eV (2.6 along a, 0.1 along b and 0.1 along c). The plasmon is given for light polarised along a, where the crystal conducts best. With the transitions between bands, the lowest plasmon lies at 1.30 eV, where that polarisation's ε₁ rises through zero and ε₂, with the free electrons' part, is 0.37. By axis, the lowest plasmons are: 1.30 eV along a, none under 8 eV along b and 4.50 eV along c.", "Up to 8 eV, the mean ε₂ of the transitions between bands has local peaks of 2.1 at 0.8 eV, 3.5 at 1.8 eV and 4.3 at 3.7 eV. For light polarised along a, the ε₂ of the transitions between bands first reaches 1 at 0.61 eV. It stays under 1 from the plasmon up to 2.64 eV, which is a clear window of 1.35 eV.", "At 633 nm, by axis, ε is 2.4 + 0.83i along a, 2.6 + 3.5i along b and 3.5 + 5.0i along c. Depending on the polarisation, it reflects 6% along a, 18% along b and 24% along c, a contrast of 18 points.", "Between 0.5 and 5 eV, a small sphere of it in water absorbs with its most prominent peak at 4.14 eV, where its cross-section for each volume is 59 μm² per μm³ and ε is −0.91 + 3.3i for the polarisation that absorbs most. The sphere's plasmon needs ε₁ near −3.5 and a small ε₂.", "From 0.3 eV, the lowest energy that is looked at, to 1.26 eV the crystal is hyperbolic: ε₁ is negative for one polarisation and positive for another, and in both larger in size than ε₂. The loss matters least at 0.49 eV, where ε is −21 + 5.6i along a, 4.9 + 0.12i along b and 6.4 + 0.09i along c. Its upper end is set by the negative ε₁, and just beyond it ε is −0.30 + 0.39i along a.", "These are the figures of the magnetic order that is given, and can change much with that order. The plasma energy and colour can be far off if the moments are false. Its free electrons move almost only along one direction. Such a metal often opens a gap by a Peierls distortion, which needs a larger cell or less symmetry than the relaxation allows.", "The remaining notes are on the crystal's structure and ground state.", "The crystal's relaxation began in space group C2/m with 12 atoms in the primitive cell, and ended within 0.03 Å of the higher symmetry of space group Cmmm.", "The magnetic order is undecided, since the lowest states are too close to rank with confidence."]}, "run_times": {"this_property": ["r²SCAN single point with independent-particle optics (12 atoms, 768 k-points, 192-point k-mesh for the optics, 93 bands, k·p interpolation between the k-points, spin-polarised): 58 s on 16 vCPUs (Intel Xeon)."]}}